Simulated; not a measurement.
{"formula": "CeTcMnSi2", "space_group": "I-4m2", "property": "electric field gradients and quadrupole couplings", "method": {"name": "r²SCAN", "program": "dft", "known_error": "In our tests on 74 crystals, none a known magnet or with a U, 83 quadrupole couplings lay typically 10% from the measured ones, but small ones can be far off, and in four salts with nearly degenerate d orbitals Fe's Mössbauer splittings were mostly 1.6 to 3 times too large."}, "notes": ["The gradients are for atoms at rest. Vzz is the tensor's principal value of largest size. A coupling is the size of eQVzz/h, for the isotope's tabulated quadrupole moment Q (Stone, IAEA, INDC(NDS)-0833, 2021).", "Spin–orbit coupling is left out, which can move the gradients at and beside Ce. In our tests it moved some heavy elements' by next to nothing, and Bi's in Bi₂Se₃ by over half.", "The gradients are those of the magnetic state, whose order, uneven filling of the orbitals or slight distortion can give a site a gradient or an asymmetry that the structure's symmetry forbids. Where it makes a site's atoms differ, the largest is given. An NQR line leaves out the hyperfine field of that order, which would split it.", "The remaining notes are on the crystal's structure and ground state.", "r²SCAN leaves the 4f electron of trivalent Ce at the Fermi level, which can make an insulator a metal. A partly filled 4f shell has several states in r²SCAN, and a calculation can end in one that is up to 0.1 eV per atom above the lowest.", "r²SCAN can give a metal moments that are too large, or that the real one lacks, and can choose the wrong order."], "caution": "Some of these results are doubtful; see the notes after them.", "structure": {"cell": {"a": 4.054, "c": 10.505}, "sites": [["Ce", "2a", 0, 0, 0], ["Tc", "2c", 0, 0.5, 0.25], ["Mn", "2d", 0, 0.5, 0.75], ["Si", "4e", 0, 0, 0.3793]], "relaxed_in": "r²SCAN", "starting_structure": "a calculated one from the Alexandria database"}, "values": {"sites": {"Ce": {"Vzz_1e21_V_per_m2": null}, "Tc": {"Vzz_1e21_V_per_m2": -2.65, "asymmetry": 0.0, "isotope": "99Tc", "quadrupole_coupling_size_MHz": 8.28, "highest_NQR_line_MHz": 1.38}, "Mn": {"Vzz_1e21_V_per_m2": 2.62, "asymmetry": 0.0, "Vzz_axis": "along c", "isotope": "55Mn", "quadrupole_coupling_size_MHz": 20.9, "highest_NQR_line_MHz": 6.28}, "Si": {"Vzz_1e21_V_per_m2": 2.34, "asymmetry": 0.73}}}, "ground_state": {"method": "r²SCAN", "program": "dft", "energy_above_hull_meV_per_atom": 0, "magnetic_order": "ferromagnetic"}, "notes_on_the_results": {"notes": ["In 10²¹ V/m², Vzz comes out as −9.12 (asymmetry 0.00) at Ce. That isn't given as a value, since the f shell may be partly filled, and this calculation can't be relied on for which of its orbitals are filled.", "By Löwdin's projections, Mn's d orbitals hold 5.68 electrons, and dxy + dx²−y² − (dxz + dyz)/2 − dz² is 0.00, with z along the axis of Vzz. These counts move charge from anions to cations, so they compare only between sites with like neighbours, and to about 0.03 electron. A positive imbalance makes Vzz more positive, but uneven p orbitals, which aren't counted, often outweigh it.", "At Tc and Si, a coarser mesh of k-points may change the gradient by up to a quarter, or by 0.04 × 10²¹ V/m² where it is small."]}, "run_times": {"this_property": ["r²SCAN single point with electric field gradients (5 atoms, 4,608 k-points, spin-polarised): 2.1 min on 16 vCPUs (Intel Xeon).", "r²SCAN single point with electric field gradients (5 atoms, 2,048 k-points, spin-polarised): 3.3 min on 4 vCPUs (Intel Xeon).", "r²SCAN single point (5 atoms, 972 k-points, spin-polarised): 2.2 min on 4 vCPUs (Intel Xeon).", "Together these used 56 vCPU-minutes."]}}